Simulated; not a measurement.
{"material": "amorphous SiO₂/largely crystalline HfO₂ with an oxide layer of 50% Gd and 50% Sm", "family": "dipole layers between amorphous silica and largely crystalline hafnia", "design": {"dopant": "Sm", "codopant": "Gd", "share": 50}, "added_cations_1e14_per_cm2": {"Gd": 3.63, "Sm": 3.63}, "method": "Learned potentials made this structure. NEP89 quenched the two films, and PET-MAD relaxed them, and then, with every mass set to 25 u, melted the middle of the stack at 5000 K, held it at 3200 K for 4.5 ps, cooled it to 1400 K in 9 ps and then to 100 K, and relaxed it. r²SCAN in VASP at 420 eV (PAW, Γ point, dipole correction) then relaxed it for up to 12 steps, towards 0.12 eV/Å. Atoms tagged 0 stayed where the potentials put them, and those tagged 2 moved as one body. A threshold shift is the vacuum step of a blank, which is the same stack with a layer of HfO₂, less this stack's. The learned potential is poor for open 4f shells, so it melted Y in place of Gd, and only the DFT relaxation tells the two apart. There Gd is trivalent, with its 4f electrons held in the core, so their levels are left out of the gap. The learned potential is poor for open 4f shells, so it melted Y in place of Sm, and only the DFT relaxation tells the two apart. There Sm is trivalent, with its 4f electrons held in the core, so their levels are left out of the gap. Our DFT code has no PAW file of Eu, Gd or Yb with 4f in the core, so VASP calculated these cells. The undoped ones are our DFT code's.", "check_against_measurements": "This method missed its check: for six elements, differences between mean shifts were 0.32 V off, where 0.25 was allowed and predicting no change gives 0.44. That supports a large change's direction, and not its size. The other quantities are unchecked. Measured with Gd alone, in other stacks: about −0.35 V from a cap of unknown dose, though +0.11 V without the gate's silicon overlayer (Caraveo-Frescas et al., Applied Physics Letters, 2012). No measured shift was compared for Sm.", "limits": "There is no silicon channel, gate metal or fixed charge, and the layer was put at the interface by hand. The potentials have no explicit long-range electrostatics. PET-MAD's energies favour large dipoles more than r²SCAN's do, so it probably exaggerates differences between layers. The slab's free faces can set its gap. The melt's height is fixed by an assumed volume for each oxide, which the added thickness mostly repeats.", "note": "This is one small glass. Its step scatters from glass to glass by 0.6 to 1.2 V, depending on the layer, so only the mean of many is a prediction. A state's shares are of its weight inside VASP's PAW spheres, and another division would give other shares.", "caution": "Some of these results are doubtful; see the notes after them.", "zero_of_the_shifts": "The blank only adds HfO₂ to HfO₂, which should shift nothing, yet its vacuum step lies 0.26 ± 0.05 V from that of the stack with no layer, for an unknown cause. So the zero of these shifts is unsure by about that much, and those from the blank were mostly more negative than the measured ones.", "threshold_shift_of_all_cells_V": {"mean": -0.564, "standard_error": 0.083, "cells": 127, "mean_from_the_stack_with_no_layer": -0.296}, "r2SCAN": {"vacuum_step_hafnia_less_silica_eV": 0.523, "slab_gap_eV": 3.625, "highest_filled_state_shares": {"Si": 0.0, "O": 0.93, "Hf": 0.07, "Gd": 0.0, "Sm": 0.0}, "lowest_empty_state_shares": {"Si": 0.31, "O": 0.53, "Hf": 0.01, "Gd": 0.14, "Sm": 0.0}, "threshold_shift_V": -2.665, "largest_force_left_eV_per_angstrom": 0.214, "dopants": {"Gd": {"effective_coordination_number": 4.81, "oxygen_bond_angstrom": 2.258, "share_of_its_oxygens_on_Si": 0.6, "share_of_its_oxygens_on_Hf": 0.5}, "Sm": {"effective_coordination_number": 6.21, "oxygen_bond_angstrom": 2.375, "share_of_its_oxygens_on_Si": 0.38, "share_of_its_oxygens_on_Hf": 0.71}}, "Si_O_Si_bridges": 39, "oxygens_on_one_Si": 18, "O_O_bonds": 0}, "structure_from_the_learned_potentials": {"cell_angstrom": [10.5, 10.5, 30.0], "elements": "Si Si O O O Si O Si Si O O Si O O Si O O O O O O Si O O Si Si Si Si O O O Si O O O O Si O Si O O O O O Si O O O Si O O Si O Si O O Si O O O Si O Si O O O O O Si O Si O Hf O Hf O O O O O O O O O Hf Hf Hf Hf O O O O O O O Hf Hf Hf O O O O O Hf Hf O O O O Hf O Hf O O O Hf O Hf Hf O Hf O O Hf O O O O Hf Hf Hf O Hf O O O O O Hf O Hf O O O O O Gd Gd Gd Gd O Sm O O O O Sm O Sm Sm O O O O", "tags": "11010011101110000100101101000010011000100000001101111100010111110011101111111111112121212122211211222122222122221212212212121221212111212111122211111111111111111111", "positions_angstrom": [[6.223, 5.344, 17.974], [5.653, 7.476, 9.777], [6.332, 1.3, 5.49], [4.194, 1.637, 12.46], [5.314, 8.679, 8.698], [4.929, 1.329, 6.344], [5.414, 4.55, 13.465], [7.512, 3.5, 10.753], [8.642, 0.974, 12.293], [9.841, 3.925, 7.217], [7.84, 4.551, 12.047], [4.352, 1.216, 14.118], [0.58, 3.662, 11.779], [1.359, 10.039, 5.737], [8.41, 9.022, 7.684], [3.289, 8.158, 5.917], [5.456, 6.79, 6.713], [8.358, 2.164, 11.212], [3.045, 9.826, 7.93], [9.927, 9.384, 7.255], [4.42, 6.512, 10.324], [8.284, 3.799, 7.679], [2.708, 2.41, 10.649], [5.923, 3.402, 10.748], [10.483, 0.13, 6.382], [9.529, 7.76, 12.911], [7.74, 1.018, 6.265], [6.879, 6.454, 7.408], [4.402, 2.863, 6.424], [0.426, 1.409, 7.252], [10.222, 0.631, 12.41], [3.821, 6.833, 6.696], [3.861, 0.31, 5.654], [7.022, 6.486, 13.788], [7.034, 3.951, 18.24], [8.003, 7.577, 7.079], [0.567, 2.962, 7.644], [3.082, 6.84, 8.175], [1.43, 3.481, 10.49], [7.867, 2.301, 7.251], [8.279, 9.181, 9.276], [9.19, 0.723, 5.511], [6.716, 6.516, 9.027], [3.444, 5.372, 6.07], [4.472, 10.071, 8.703], [1.948, 3.514, 7.069], [7.355, 0.518, 16.573], [4.179, 0.128, 10.205], [2.856, 9.693, 6.3], [0.38, 8.56, 12.414], [0.559, 3.036, 14.837], [3.358, 5.741, 9.333], [6.352, 8.236, 11.022], [2.181, 3.153, 14.863], [8.104, 3.951, 9.271], [0.556, 2.949, 9.262], [3.469, 4.04, 7.019], [8.806, 7.639, 11.413], [7.447, 10.14, 7.046], [9.619, 8.341, 16.682], [6.964, 4.935, 13.461], [2.114, 0.006, 11.766], [0.889, 10.048, 12.764], [8.54, 8.565, 13.89], [3.98, 4.497, 8.524], [5.157, 0.792, 7.878], [2.302, 4.953, 10.312], [7.829, 10.167, 11.714], [3.273, 0.963, 11.255], [7.414, 4.981, 6.983], [7.916, 8.821, 10.812], [3.703, 9.784, 16.553], [7.77, 3.446, 20.035], [8.17, 1.428, 13.755], [7.75, 10.472, 20.607], [2.216, 7.264, 16.059], [0.664, 1.649, 18.035], [8.818, 5.216, 20.286], [5.902, 2.999, 20.817], [9.989, 0.203, 20.035], [5.457, 5.736, 19.37], [9.602, 2.823, 20.906], [2.432, 9.607, 24.501], [5.884, 7.876, 20.94], [2.43, 2.923, 22.976], [0.802, 1.897, 20.074], [5.929, 8.172, 22.981], [0.573, 7.254, 17.299], [4.18, 6.768, 22.495], [5.839, 0.238, 20.817], [9.432, 9.603, 24.506], [7.68, 9.29, 22.689], [2.429, 1.547, 24.448], [9.289, 8.432, 20.94], [2.812, 4.168, 13.752], [4.182, 0.258, 24.073], [3.019, 9.881, 18.457], [7.484, 2.141, 15.469], [2.43, 6.797, 24.451], [0.68, 9.29, 22.685], [0.683, 6.769, 22.494], [5.564, 1.975, 14.801], [0.68, 4.04, 22.683], [5.93, 2.924, 22.976], [7.681, 0.256, 24.074], [2.428, 4.355, 24.502], [7.679, 6.77, 22.495], [2.531, 5.621, 20.38], [4.179, 1.519, 22.492], [7.681, 5.507, 24.074], [0.683, 1.518, 22.49], [9.431, 2.923, 22.975], [6.468, 8.352, 15.819], [5.932, 4.352, 24.505], [7.653, 9.344, 18.956], [4.18, 5.507, 24.076], [7.682, 1.519, 22.491], [2.992, 8.862, 15.003], [0.681, 5.506, 24.073], [9.431, 6.794, 24.448], [0.661, 9.001, 20.254], [4.181, 4.041, 22.688], [2.425, 8.209, 20.896], [9.431, 8.173, 22.98], [1.132, 9.12, 18.238], [4.184, 9.293, 22.684], [9.43, 1.543, 24.444], [7.922, 1.534, 19.334], [2.432, 8.173, 22.978], [4.449, 1.63, 20.42], [0.681, 0.258, 24.072], [10.232, 5.49, 16.717], [4.107, 6.953, 20.328], [9.91, 6.347, 13.594], [5.93, 9.601, 24.51], [2.106, 0.203, 20.109], [9.431, 4.353, 24.503], [2.567, 2.656, 20.823], [0.327, 3.524, 17.078], [7.349, 6.539, 17.816], [0.604, 5.366, 20.46], [5.932, 1.541, 24.443], [7.681, 4.041, 22.686], [5.928, 6.792, 24.451], [2.333, 3.902, 16.312], [1.483, 9.92, 14.244], [3.777, 5.624, 15.293], [5.978, 9.566, 17.497], [4.204, 3.9, 11.91], [9.895, 4.238, 13.42], [7.863, 4.147, 14.586], [6.19, 8.525, 13.764], [5.308, 5.275, 16.659], [0.632, 3.952, 19.059], [9.11, 2.516, 16.647], [4.185, 8.349, 18.794], [9.252, 0.413, 17.786], [2.938, 1.721, 14.74], [8.21, 6.972, 15.771], [7.716, 7.094, 20.013], [0.314, 6.996, 19.335], [4.491, 10.113, 13.992], [4.409, 0.837, 18.6], [4.149, 7.478, 14.137]]}, "structure_after_r2SCAN": {"cell_angstrom": [10.5, 10.5, 30.0], "elements": "Si Si O O O Si O Si Si O O Si O O Si O O O O O O Si O O Si Si Si Si O O O Si O O O O Si O Si O O O O O Si O O O Si O O Si O Si O O Si O O O Si O Si O O O O O Si O Si O Hf O Hf O O O O O O O O O Hf Hf Hf Hf O O O O O O O Hf Hf Hf O O O O O Hf Hf O O O O Hf O Hf O O O Hf O Hf Hf O Hf O O Hf O O O O Hf Hf Hf O Hf O O O O O Hf O Hf O O O O O Gd Gd Gd Gd O Sm O O O O Sm O Sm Sm O O O O", "tags": "11010011101110000100101101000010011000100000001101111100010111110011101111111111112121212122211211222122222122221212212212121221212111212111122211111111111111111111", "positions_angstrom": [[6.623, 5.114, 17.702], [5.695, 7.5, 9.8], [6.332, 1.3, 5.49], [4.368, 1.729, 12.363], [5.314, 8.679, 8.698], [4.929, 1.329, 6.344], [5.608, 4.649, 13.339], [7.638, 3.412, 10.752], [8.814, 1.018, 12.316], [9.841, 3.925, 7.217], [8.015, 4.44, 12.016], [4.707, 1.261, 13.973], [0.649, 3.554, 11.797], [1.359, 10.039, 5.737], [8.41, 9.022, 7.684], [3.289, 8.158, 5.917], [5.456, 6.79, 6.713], [8.496, 2.062, 11.101], [3.045, 9.826, 7.93], [9.927, 9.384, 7.255], [4.452, 6.506, 10.317], [8.284, 3.799, 7.679], [2.787, 2.432, 10.582], [6.055, 3.291, 10.722], [10.483, 0.13, 6.382], [9.833, 7.705, 12.8], [7.74, 1.018, 6.265], [6.879, 6.454, 7.408], [4.402, 2.863, 6.424], [0.426, 1.409, 7.252], [10.334, 0.474, 12.316], [3.821, 6.833, 6.696], [3.861, 0.31, 5.654], [7.283, 6.573, 13.516], [7.318, 3.611, 17.833], [8.003, 7.577, 7.079], [0.567, 2.962, 7.644], [3.082, 6.84, 8.175], [1.466, 3.454, 10.486], [7.867, 2.301, 7.251], [8.279, 9.181, 9.276], [9.19, 0.723, 5.511], [6.716, 6.516, 9.027], [3.444, 5.372, 6.07], [4.472, 10.071, 8.703], [1.948, 3.514, 7.069], [7.739, 0.569, 16.41], [4.255, 0.143, 10.19], [2.856, 9.693, 6.3], [0.724, 8.454, 12.309], [0.996, 2.881, 14.806], [3.352, 5.754, 9.334], [6.454, 8.251, 11.01], [2.583, 3.14, 14.791], [8.104, 3.951, 9.271], [0.556, 2.949, 9.262], [3.469, 4.04, 7.019], [8.997, 7.74, 11.352], [7.447, 10.14, 7.046], [10.044, 8.236, 16.556], [7.17, 4.999, 13.358], [2.267, 0.058, 11.768], [1.06, 9.99, 12.717], [8.987, 8.576, 13.853], [3.98, 4.497, 8.524], [5.157, 0.792, 7.878], [2.274, 4.968, 10.273], [7.885, 10.187, 11.835], [3.394, 1.027, 11.236], [7.414, 4.981, 6.983], [8.004, 8.878, 10.842], [4.043, 9.744, 16.327], [8.259, 3.232, 19.693], [8.587, 1.771, 13.725], [8.306, 10.354, 20.354], [2.574, 7.267, 15.855], [1.169, 1.528, 17.817], [9.285, 4.946, 19.919], [6.43, 2.848, 20.552], [10.487, 0.05, 19.812], [5.887, 5.562, 19.098], [10.055, 2.617, 20.655], [2.954, 9.447, 24.233], [6.361, 7.747, 20.669], [2.952, 2.762, 22.707], [1.279, 1.752, 19.872], [6.452, 8.011, 22.713], [1.0, 7.138, 17.116], [4.703, 6.608, 22.227], [6.37, 0.109, 20.41], [9.954, 9.443, 24.237], [8.202, 9.13, 22.42], [2.952, 1.386, 24.18], [9.829, 8.28, 20.706], [3.055, 4.162, 13.622], [4.705, 0.097, 23.804], [3.422, 9.809, 18.222], [7.768, 2.319, 15.606], [2.953, 6.637, 24.182], [1.203, 9.13, 22.417], [1.206, 6.609, 22.226], [5.996, 1.953, 14.572], [1.202, 3.88, 22.414], [6.453, 2.763, 22.707], [8.204, 0.096, 23.806], [2.95, 4.195, 24.234], [8.201, 6.61, 22.226], [3.072, 5.479, 20.165], [4.702, 1.359, 22.223], [8.203, 5.346, 23.806], [1.205, 1.358, 22.221], [9.953, 2.762, 22.707], [6.846, 8.319, 15.812], [6.454, 4.191, 24.236], [8.228, 9.194, 18.717], [4.702, 5.346, 23.808], [8.204, 1.358, 22.222], [3.273, 8.893, 14.801], [1.204, 5.346, 23.805], [9.953, 6.633, 24.18], [1.167, 8.865, 20.06], [4.703, 3.881, 22.419], [2.931, 8.05, 20.649], [9.953, 8.012, 22.711], [1.554, 9.012, 18.029], [4.706, 9.133, 22.416], [9.953, 1.382, 24.176], [8.444, 1.36, 19.039], [2.954, 8.013, 22.71], [4.949, 1.52, 20.175], [1.204, 0.097, 23.803], [10.712, 5.381, 16.49], [4.617, 6.854, 20.069], [10.124, 6.24, 13.416], [6.452, 9.44, 24.241], [2.56, 0.052, 19.91], [9.954, 4.193, 24.234], [3.068, 2.5, 20.584], [0.809, 3.438, 16.964], [7.846, 6.196, 17.591], [1.192, 5.241, 20.283], [6.454, 1.381, 24.174], [8.204, 3.881, 22.417], [6.45, 6.632, 24.182], [2.758, 3.928, 16.208], [1.641, 9.92, 14.209], [4.143, 5.676, 15.082], [6.417, 9.612, 17.49], [4.35, 4.009, 11.766], [10.093, 4.046, 13.581], [8.02, 4.341, 14.611], [6.544, 8.686, 13.728], [5.707, 5.184, 16.392], [1.153, 3.799, 18.923], [9.557, 2.592, 16.45], [4.62, 8.298, 18.575], [9.843, 0.106, 17.442], [3.375, 1.741, 14.741], [8.581, 6.817, 15.562], [8.238, 6.916, 19.741], [0.834, 6.836, 19.133], [4.718, 10.166, 13.79], [4.79, 0.778, 18.348], [4.458, 7.562, 13.942]]}, "notes_on_the_results": {"known_limit": "Where our DFT code holds a lanthanide's 4f shell in the core, it uses pslibrary's PAW files with an added f projector. That projector was set by agreement with VASP, so a repeat in VASP isn't wholly independent. "}, "run_times": ["melt and quench of 2 cells with the learned potential PET-MAD, 64 runs (164 atoms): 3,923 to 6,856 s each on 4 vCPUs (AMD EPYC).", "r²SCAN relaxation in VASP, 127 runs (164 atoms): 1,276 to 7,498 s each on 16 vCPUs (AMD EPYC, Intel Xeon).", "HSE06 single point in VASP, 4 runs (164 atoms): 1,474 to 2,266 s each on 16 vCPUs (AMD EPYC)."]}